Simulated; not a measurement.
{"formula": "CrSnS3", "space_group": "R-3", "property": "dielectric response", "method": {"name": "r²SCAN+rVV10 finite displacements for the vibrations and the Born charges, by forces and Berry phases, and HSE06 perturbation theory for the electronic permittivity, at 0 K, in its magnetic order", "program": "dft", "known_error": "In our tests of this method on magnetic insulators in which HSE06 gave a value, most of them with a U, the electronic permittivity was typically 5% from the measured one (12 crystals, whose mean errors reached 10%), and the static one typically 7% (15, many measured at room temperature, whose mean errors reached 21%), but no tested crystal was made of layers or chains."}, "notes": ["Perturbation theory here doesn't take r²SCAN with spin, so the electronic permittivity is HSE06's, on the same structure.", "The indices and the reflectance, at normal incidence, hold well below the gap and above the vibrations, and the polarisability is by Clausius and Mossotti's relation. A single permittivity is a mean over directions, and the single index and the reflectance follow from the mean electronic permittivity. The principal indices are listed lowest first, and the birefringence is their spread.", "Tensors have x along a and y in the plane of a and b, and a Born tensor is that of the atom at its site's listed position, with a row for each direction of the field. An element's sites are numbered in the structure's order.", "The listed frequencies are harmonic, at Γ and transverse, with each degenerate set given once. Stability away from Γ wasn't calculated.", "The values leave out spin–orbit coupling.", "The remaining notes are on the crystal's structure and ground state.", "Without a U, the gap in r²SCAN+rVV10 of a compound with moments on an open d shell can be several times too narrow.", "r²SCAN+rVV10 can choose the wrong magnetic order, or give one to a crystal that really has none."], "caution": "Some of these results are doubtful; see the notes after them.", "values": {"static_permittivity": 15.4, "electronic_permittivity": 8.48, "ionic_permittivity": 6.94, "refractive_index": 2.91, "principal_refractive_indices": [2.649, 3.034, 3.034], "birefringence": 0.385, "reflectance_below_the_gap": 0.239, "electronic_polarisability_Å3_per_formula_unit": 17.8, "static_permittivity_tensor": [[17.2, 0, 0], [0, 17.2, 0], [0, 0, 11.8]], "electronic_permittivity_tensor": [[9.21, 0, 0], [0, 9.21, 0], [0, 0, 7.02]], "born_charges_e": [{"site": "Cr1", "mean": 2.17, "tensor": [[2.87, -0.23, 0], [0.23, 2.87, 0], [0, 0, 0.78]]}, {"site": "Cr2", "mean": 2.1, "tensor": [[2.73, 0.62, 0], [-0.62, 2.73, 0], [0, 0, 0.84]]}, {"site": "Sn1", "mean": 3.95, "tensor": [[4.64, -0.45, 0], [0.45, 4.64, 0], [0, 0, 2.56]]}, {"site": "Sn2", "mean": 3.15, "tensor": [[2.89, -0.06, 0], [0.06, 2.89, 0], [0, 0, 3.67]]}, {"site": "S1", "mean": -2.24, "tensor": [[-2.46, 0.64, -0.04], [0.49, -2.39, -1.08], [-0.05, -0.42, -1.88]]}, {"site": "S2", "mean": -1.55, "tensor": [[-1.99, -0.25, 0.23], [-0.17, -1.91, -0.27], [0.11, -0.07, -0.74]]}], "infrared_active_frequencies_cm-1": [61, 104, 131, 133, 152, 179, 217, 220, 248, 271, 273, 293, 295, 304, 307, 310, 337, 347], "permittivity_that_each_adds": [0.36, 0.82, 2.59, 0.49, 0.0, 0.15, 0.03, 0.01, 0.24, 0.39, 0.0, 0.0, 0.3, 0.06, 1.17, 0.08, 0.13, 0.12], "other_optical_frequencies_cm-1": [30, 39, 80, 104, 116, 119, 154, 178, 200, 216, 251, 264, 273, 291, 294, 303, 306, 313, 336, 360], "highest_polar_longitudinal_frequency_cm-1": 359}, "structure": {"cell": {"a": 6.187, "c": 37.921}, "sites": [["Cr", "6c", 0, 0, 0.0899], ["Cr", "6c", 0, 0, 0.424], ["Sn", "6c", 0, 0, 0.2319], ["Sn", "6c", 0, 0, 0.3219], ["S", "18f", 0, 0.3405, 0.7215], ["S", "18f", 0.0016, 0.6339, 0.7933]], "relaxed_in": "r²SCAN+rVV10", "starting_structure": "a guess, made by putting other elements into a structure that a learned potential had relaxed, and scaling its cell"}, "ground_state": {"method": "r²SCAN+rVV10", "program": "dft", "energy_above_hull_meV_per_atom": 65, "magnetic_order": "antiferromagnetic", "kind_of_order_is_decided_in_this_method": false}, "notes_on_the_results": {"notes": ["Of the 6.94 that the ions add to the mean permittivity, 2.59 comes from the vibration at 131 cm⁻¹ (kinetic energy 58% S, 31% Sn and 11% Cr), 1.17 from that at 307 cm⁻¹ (53% S and 47% Cr) and 0.82 from that at 104 cm⁻¹ (59% Sn, 24% Cr and 17% S). The lowest vibration that adds 0.1 or more is at 61 cm⁻¹ (88% Sn), and adds 0.36. The polar vibrations' mean frequency, weighted by what each adds and taken over inverse squares, is 134 cm⁻¹.", "The lowest optical vibration's kinetic energy is 70% Sn and 21% S, and the highest one's 54% S and 43% Cr.", "Where the gap without exact exchange is narrow or closed, as it is here, HSE06's electronic permittivity can be far off.", "The structure's symmetry forbids piezoelectricity.", "A comparison in PBEsol, with a U of 2.8 eV on Cr, without dispersion forces, on the crystal relaxed again, gave no result. In PBEsol+U the least direct gap is only 0.28 eV, under our limit of 0.3 eV, below which the response to a field may not be converged. That relaxation, and any run in PBEsol with phonons or Berry phases, count in this record's times, but not in its values.", "The remaining notes are on the crystal's structure and ground state.", "The crystal's relaxation began in space group R-3 with 10 atoms in the primitive cell, and didn't keep that symmetry.", "The magnetic order is undecided, since the lowest states are too close to rank with confidence.", "The pattern of the opposed spins is in doubt, since the order that was lowest in rougher runs seems to lack a change of structure by which the ground state gained."]}, "run_times": {"this_property": ["r²SCAN+rVV10 finite-difference Γ-point phonons with their ground state (40 atoms, 25 k-points, spin-polarised): 20 min on 16 vCPUs (AMD EPYC).", "r²SCAN+rVV10 single point with Berry-phase polarisation (40 atoms, 6×6×6 k-mesh, spin-polarised): 1.8 min on 16 vCPUs (AMD EPYC).", "r²SCAN+rVV10 single point with Berry-phase polarisation, 20 runs (40 atoms, 6×6×6 k-mesh, spin-polarised): 2.1 to 6.2 min each on 32 vCPUs, summing to 73 min.", "HSE06 single point (40 atoms, 16 k-points, spin-polarised): 3.3 min on 16 vCPUs (Intel Xeon).", "HSE06 DFPT permittivity and Born charges with their ground state (40 atoms, 16 k-points, further k-points of its own for the field's response, spin-polarised): 23 min on 32 vCPUs (AMD EPYC).", "PBEsol+U single point, 7 runs (40 atoms, spin-polarised): from 9 s (16 k-points) to 37 s (128 k-points) on 16 vCPUs (AMD EPYC), summing to 2.3 min.", "PBEsol+U search for the lowest filling of the orbitals (40 atoms, 16 k-points, spin-polarised, light settings): 14 s on 16 vCPUs (AMD EPYC).", "PBEsol+U relaxation, 2 runs (40 atoms, spin-polarised): 24 s (25 k-points, 9 steps) and 24 s (64 k-points, 2 steps) on 16 vCPUs (AMD EPYC).", "PBEsol+U single point with band energies, 3 runs (40 atoms, 64 k-points, spin-polarised): from 32 s (bands at 19 k-points) to 94 s (bands at 54 k-points) on 16 vCPUs (AMD EPYC), summing to 2.7 min.", "Together these used 59 vCPU-hours."]}}